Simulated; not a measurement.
{"material": "amorphous Bi₆₈Pb₃₂ oxide", "nominal_atomic_percent": {"Bi": 29.06, "O": 57.26, "Pb": 13.68}, "how_its_cells_were_made": "The learned potential PET-MAD-S 1.6 cooled 6 melts of about 102 atoms (starting temperature 4000 to 4400 K) at 88 to 97 K/ps, with its pressure corrected to DFT's, to 45% of their starting temperature, and then to 300 K in a few ps. VASP, in r²SCAN+rVV10 without spin, then relaxed each glass's atoms and volume at 0 K. Springs kept the hot anions from pairing. So fast a quench leaves more disorder than a real glass has, and the composition may really crystallise or unmix.", "cell": "Number 4 of 6. One cell's values scatter about the glass's.", "atoms_in_the_cell": {"Bi": 30, "O": 59, "Pb": 14}, "structure": {"method": "A learned potential's quench, last relaxed in r²SCAN+rVV10 by our DFT code.", "cubic_cell_side_angstrom": 12.914, "positions_angstrom": {"Bi": [[8.52, 1.22, 12.62], [4.28, 5.14, 2.27], [11.66, 1.24, 11.14], [5.5, 1.04, 10.1], [5.1, 8.75, 2.69], [5.93, 5.37, 5.68], [11.62, 10.34, 8.48], [11.32, 4.38, 8.49], [12.71, 7.63, 6.67], [1.87, 8.29, 9.81], [8.87, 9.13, 2.22], [2.44, 5.21, 7.16], [11.96, 9.21, 3.68], [9.75, 3.12, 5.46], [6.12, 6.93, 8.86], [0.61, 2.94, 5.33], [6.75, 2.29, 3.46], [0.27, 10.76, 12.2], [9.61, 10.56, 11.69], [12.39, 0.89, 7.81], [9.66, 4.59, 12.33], [0.34, 5.14, 11.05], [2.58, 12.04, 8.67], [4.43, 12.17, 4.58], [10.41, 0.02, 4.63], [2.6, 7.87, 0.55], [11.65, 7.94, 0.06], [9.98, 7.62, 9.77], [0.9, 11.69, 5.65], [9.25, 7.49, 5.8]], "O": [[4.62, 10.98, 2.9], [1.81, 3.22, 7.3], [7.29, 10.39, 2.89], [11.18, 5.3, 10.8], [2.92, 11.62, 6.61], [9.4, 3.06, 8.33], [1.04, 0.95, 6.08], [1.85, 10.04, 10.92], [0.7, 7.16, 11.39], [8.8, 2.01, 3.66], [0.3, 8.82, 8.55], [11.37, 7.47, 4.83], [1.04, 0.75, 9.36], [6.25, 0.32, 4.29], [12.25, 2.85, 9.52], [0.09, 9.5, 5.77], [0.61, 9.07, 0.53], [9.48, 9.67, 9.33], [9.5, 8.26, 11.8], [9.48, 1.02, 6.21], [6.69, 3.18, 5.35], [11.4, 1.95, 4.49], [6.76, 5.12, 7.64], [11.13, 10.05, 0.27], [3.61, 9.55, 8.64], [0.5, 5.42, 8.96], [1.34, 5.19, 5.45], [7.29, 7.73, 1.54], [5.74, 12.04, 9.4], [8.23, 6.71, 9.15], [10.94, 0.16, 9.48], [7.82, 10.25, 0.04], [10.14, 10.09, 3.97], [3.69, 1.14, 8.64], [5.21, 9.52, 0.72], [5.41, 7.38, 6.93], [10.02, 2.58, 11.57], [11.2, 4.77, 0.79], [6.27, 4.82, 2.96], [6.32, 2.11, 8.47], [10.84, 8.24, 7.41], [8.21, 9.21, 6.25], [1.76, 6.34, 1.71], [0.55, 11.71, 7.79], [11.2, 7.65, 2.14], [8.53, 7.58, 3.8], [11.65, 12.15, 6.09], [4.26, 4.27, 6.4], [6.48, 9.06, 9.17], [11.89, 3.45, 6.58], [10.21, 4.42, 3.57], [4.64, 6.84, 1.17], [5.55, 10.76, 5.7], [3.95, 6.26, 3.99], [8.62, 3.16, 0.81], [7.64, 1.33, 10.71], [11.87, 10.17, 10.64], [2.95, 8.76, 2.43], [10.28, 0.02, 12.33]], "Pb": [[11.96, 5.64, 2.87], [1.95, 7.16, 3.82], [4.93, 2.04, 6.67], [7.7, 11.14, 4.94], [6.16, 11.49, 1.2], [7.76, 10.45, 8.11], [7.61, 3.91, 9.3], [2.15, 2.6, 9.42], [8.18, 5.78, 2.33], [10.52, 2.69, 2.15], [8.82, 0.84, 8.49], [4.94, 10.19, 10.33], [4.03, 9.16, 6.48], [6.75, 8.27, 12.44]]}}, "density": {"method": "The volume that VASP's r²SCAN+rVV10 gave after the learned potential's quench.", "known_error": "It was 4% from the measured density (root mean square) in 45 oxide glasses and dense films.", "caution": "Some of these results are doubtful; see the notes after them.", "g_per_cm3": 7.8, "notes_on_the_results": {"caution": ["In this cell, 11% of the volume lies over 2.2 Å from any atom, where another cell of this glass has 4%. Such holes can put the density, the conductivity and the dielectric constants far under a dense film's."]}}, "thermal_conductivity": {"method": "Calculated by the harmonic theory of Allen and Feldman, in r²SCAN+rVV10 without spin, by our plane-wave PAW DFT code. That relaxed the cell's atoms again at its volume, to 0.003 eV/Å, and found its force constants by perturbation theory, at 500 eV and Γ. They were interpolated to 4×4×4 wavevectors, with the long-ranged forces of the Born charges. A mode's diffusivity sums its couplings to the others by the heat flux, and we gave that sum's delta function a Gaussian's standard deviation of 0.62 meV, which is four spacings of the lower half of the modes. The modes have Bose–Einstein statistics, and the structure is frozen at every temperature. Anharmonicity, the long free paths of sound waves, any electrons' heat and a film's interfaces are left out.", "known_error": "It usually reads low, and it failed its check on films. For about 55 bulk oxide glasses at room temperature, it gave a median 0.8 of the measured value, and 0.65 to 1.1 for eight in ten. About a quarter of those were measured as diffusivities, which we multiplied by our own heat capacities. For 19 oxide and nitride films the median was 0.8 too, but that range was 0.5 to 1.6, and it predicted the changes between one laboratory's films no better than assuming none. In–Zn and In–Ga–Zn oxides read 0.45 to 0.75, and no oxide of Hf or Zr could be checked. Other temperatures are nearly unchecked, and the cold values can be much lower still, as Si₃N₄'s was at 100 K.", "at_300_k_w_per_m_k": 0.373, "along_x_y_and_z_at_300_k_w_per_m_k": [0.399, 0.357, 0.361], "by_temperature_w_per_m_k": {"100 K": 0.212, "150 K": 0.277, "200 K": 0.322, "250 K": 0.352, "300 K": 0.373, "400 K": 0.397, "500 K": 0.41, "600 K": 0.417}}, "dielectric_response": {"method": "Perturbation theory in r²SCAN+rVV10 by our DFT code, on a shifted 2×2×2 mesh, with the ions' part from the harmonic modes at Γ. One soft mode can dominate that part in a cell.", "known_error": "These weren't themselves checked against measurements. In 356 oxide cells both constants were a median 2% above those of a method in VASP, whose static constant erred by about 25% against measured oxides. That one was 1.6 to 1.8 times too high for five of nine films with much La or Zr, and only 0.4 to 0.6 of the four highest measured constants, those of Nb₂O₅, SrTa₂O₆, LaLuO₃ and a bismuth borate.", "electronic_dielectric_constant": 4.89, "static_dielectric_constant": 22.3, "mean_born_charges_e": {"Bi": 3.59, "O": -2.49, "Pb": 2.81}}, "run_times": ["r²SCAN+rVV10 relaxation, perturbation theory with a field and Allen–Feldman sums in our DFT code (103 atoms): 2,510 s on 16 vCPUs (AMD EPYC)."]}